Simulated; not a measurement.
{"formula": "Fe2(SeO4)3", "space_group": "R-3", "property": "refractive index and optical absorption", "method": {"name": "r²SCAN+U by independent particles, moved to HSE06's gap, without excitons, local fields, phonons or spin–orbit coupling", "program": "dft", "known_error": "We have no test on magnets, and in our tests on 54 other crystals with direct gaps over 1.2 eV, it missed the refractive index measured below the gap by 3% on average."}, "notes": ["In a magnet one shift for all transitions is crude, and those within an ion's own shell, which colour many such crystals, are missing.", "The onsets share the error of HSE06's gap. In our tests on 44 magnetic insulators of 3d metals, HSE06 missed the measured gap, mostly an edge of absorption, by 0.7 eV on average, and was usually too wide.", "Coordinates of k are in the reciprocal axes of the conventional cell.", "The remaining notes are on the crystal's structure and ground state.", "In our tests on oxides, the gap in r²SCAN with a U missed measured ones by 0.5 eV on average, and was about as often too wide as too narrow.", "r²SCAN+U can choose the wrong magnetic order, or give one to a crystal that really has none."], "values": {"refractive_index_at_long_wavelengths": 1.83, "electronic_permittivity": 3.33, "refractive_index_at_589_nm": 1.88, "birefringence_at_long_wavelengths": 0.001, "birefringence_at_589_nm": 0.001, "abbe_number": 21, "onset_of_direct_absorption_at_1_per_μm_eV": 4.01, "onset_above_band_gap_eV": 0.05, "onset_of_direct_absorption_at_10_per_μm_eV": 4.15, "direct_absorption_at_589_nm_per_μm": 0, "efficiency_of_an_ideal_solar_cell_0.5_μm_thick_by_direct_absorption_percent": 0.0}, "structure": {"cell": {"a": 8.526, "c": 23.195}, "sites": [["Fe", "6c", 0, 0, 0.1434], ["Fe", "6c", 0, 0, 0.35], ["Se", "18f", 0.0033, 0.2891, 0.7488], ["O", "18f", 0.0138, 0.8092, 0.1888], ["O", "18f", 0.0421, 0.2004, 0.0884], ["O", "18f", 0.0941, 0.2244, 0.3977], ["O", "18f", 0.0976, 0.2209, 0.7003]], "relaxed_in": "r²SCAN+U (U = 2.5 eV on Fe)", "starting_structure": "a guess, made by putting other elements into another crystal's structure, and relaxing or resizing it with learned potentials"}, "ground_state": {"method": "r²SCAN+U", "program": "dft", "energy_above_hull_meV_per_atom": 0, "magnetic_order": "ferrimagnetic"}, "notes_on_the_results": {"notes": ["Every transition is moved up by 1.17 eV, which makes the least direct gap 4.00 eV, as in HSE06. The band gap in HSE06 is 3.95 eV, and without a phonon or the flip of a spin nothing is absorbed between the two.", "The transition across r²SCAN+U's least direct gap, at the zone-boundary point k = (0, 0.5, 1), is forbidden or nearly so: its Kane energy 2|p|²/m is under 0.01 eV. The first transition at that point whose mean Kane energy is 1 eV or more lies 2.08 eV higher.", "Up to 11 eV, the mean ε₂, smoothed by 0.1 eV, has peaks of 2.7 at 5.3 eV, 2.7 at 6.0 eV, 2.3 at 7.7 eV and 3.6 at 10.4 eV.", "The remaining notes are on the crystal's structure and ground state.", "Its opposed Fe moments are equal, as in an antiferromagnet, and it counts as ferrimagnetic only because no symmetry relates their sites."]}, "run_times": {"this_property": ["HSE06 single point with band energies (34 atoms, 16 k-points, bands at 3 k-points, spin-polarised): 92 s on 16 vCPUs (AMD EPYC).", "r²SCAN+U single point with independent-particle optics (34 atoms, 98 k-points, 275 bands, k·p interpolation between the k-points, spin-polarised): 62 s on 16 vCPUs (AMD EPYC).", "r²SCAN+U single point with independent-particle optics (34 atoms, 98 k-points, 1 k-point for the optics, 74 empty bands, spin-polarised): 62 s on 16 vCPUs (AMD EPYC).", "Together these used 58 vCPU-minutes."]}}